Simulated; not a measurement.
{"formula": "TlPu2O6", "space_group": "P-31m", "property": "effective masses", "method": {"name": "r²SCAN without spin–orbit coupling or phonons, as the bare bands' conductivity masses, averaged over each edge's carriers at 300 K", "program": "The DFT code and BoltzTraP2 26.3.1"}, "notes": ["A carrier's mass is the harmonic mean over directions.", "The distance to the next band is the least at one k-point, among the states within 0.1 eV of the edge.", "A density-of-states mass is that of one band with both spins which would hold as many carriers.", "The moments are held in their order, which a real crystal may have lost at 300 K. Another order, even of nearly the same energy, can halve or double a heavy mass.", "In reality an actinide's 5f bands are much changed by spin–orbit coupling and by correlation, which are left out, so the figures for any edge that is made of them are only a rough guide.", "Coordinates of k are in the reciprocal axes of the conventional cell.", "The remaining notes are on the crystal's structure and ground state.", "A partly filled 5f shell has several states in r²SCAN, and a calculation can end in one that is up to 0.1 eV per atom above the lowest, with another gap and another ranking of the magnetic orders.", "r²SCAN puts the filled 5f levels of plutonium too high and the empty ones too low, so the real gap may be much wider than r²SCAN's, as it was by 1.5 to 2 eV in our tests of three dioxides.", "r²SCAN can choose the wrong magnetic order, or give one to a crystal that really has none."], "caution": "Some of these results are doubtful; see the notes after them.", "values": {"electron_mass_mₑ": 2.0, "electron_masses_by_direction_mₑ": {"in the ab plane": 1.8, "along c": 2.7}, "electron_density_of_states_mass_mₑ": 1.3, "effective_density_of_conduction_states_at_300_K_per_cm3": 3.5e+19, "conduction_bottom_at": "Γ", "distance_to_the_next_conduction_band_of_its_spin_eV": 0.82, "distance_to_the_conduction_bottom_of_the_other_spin_eV": 0.39, "hole_mass_mₑ": 5.2, "hole_masses_by_direction_mₑ": {"in the ab plane": 5.1, "along c": 5.5}, "hole_density_of_states_mass_mₑ": 7.8, "effective_density_of_valence_states_at_300_K_per_cm3": 5.5e+20, "valence_top_at": "near k = (0.44, −0.22, 0.39)", "distance_to_the_next_valence_band_of_its_spin_eV": 0.11, "distance_to_the_valence_top_of_the_other_spin_eV": 1.54}, "structure": {"cell": {"a": 5.823, "c": 4.503}, "sites": [["Tl", "1a", 0, 0, 0], ["Pu", "2d", "1/3", "2/3", 0.5], ["O", "6k", 0.3431, 0, 0.2681]], "relaxed_in": "r²SCAN", "starting_structure": "a calculated one from the Open Quantum Materials Database"}, "ground_state": {"method": "r²SCAN", "program": "dft", "energy_above_hull_meV_per_atom": 230, "magnetic_order": "ferromagnetic", "kind_of_order_is_decided_in_this_method": false}, "notes_on_the_results": {"notes": ["The gap of these bands, 0.17 eV, is well under HSE06's, 1.44, so their edges may be other states than the real ones, or have other shapes.", "The remaining notes are on the crystal's structure and ground state.", "Started from a learned potential's guess instead, DFT relaxes the crystal into another form, with space group C2 and 18.57 Å³ per atom, which is 15 meV per atom lower, and which the energy above the hull doesn't count.", "The ground state's moments on plutonium are the spins alone, without the orbital moments that spin–orbit coupling brings. The real moments on plutonium, and their order, may be quite different, or they may vanish.", "The magnetic order is undecided, since an order that lay near or below parallel spins in rougher runs has no final run on this structure.", "The gap depends on the magnetic order: on the k-points of the final runs in r²SCAN, an order with opposed spins at +6.7 meV per Pu has a gap about 0.8 eV wider than the given order's.", "A distortion to a lower symmetry shifts atoms by up to 0.03 Å, which is averaged out in the structure that is given."], "on_the_method": {"known_error": "We have no test on magnets or on bands as narrow as its holes', whose masses depend strongly on the functional, and whose real carriers often hop as small polarons."}}, "run_times": {"this_property": ["r²SCAN single point with band energies, 2 runs (9 atoms, 175 k-points, spin-polarised): 35 s (bands at 1 k-point) and 42 s (bands at 56 k-points) on 4 vCPUs (AMD EPYC).", "r²SCAN single point with band energies, 3 runs (9 atoms, 175 k-points, spin-polarised): from 22 s (bands at 320 k-points) to 66 s (bands at 228 k-points) on 16 vCPUs, summing to 2.5 min.", "BoltzTraP2, band interpolation and Boltzmann transport (9 atoms, 7 bands, 244 irreducible k-points): 6 s on 4 vCPUs (Intel Xeon).", "Together these used 45 vCPU-minutes."]}}